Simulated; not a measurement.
{"formula": "NiS2F2", "space_group": "P-1", "property": "relaxed structure and formation energy", "method": {"name": "r²SCAN+rVV10", "program": "dft", "known_error": "On layered crystals in our tests, it missed measured formation enthalpies by 0.08 eV per atom and volumes by 1.9% on average; but in 131 F-rich crystals, r²SCAN+rVV10, mostly without a U, made every volume smaller than the measured one, by 6% on average. Its competing phases and elements may have used any of our builds. Put on one zero, their energies agreed within 0.13 meV per atom in nine of ten, but about one magnetic run in fifty ended in another state."}, "notes": ["The hull is built from a list of measured and predicted phases of these elements, in the same method. Most of those were relaxed by a learned potential and then loosely by DFT, which in a few left the potential's cell as it was.", "In our tests the cohesive energies of 22 transition metals missed by 0.4 eV per atom on average, and a compound carries its elements' errors in proportion.", "The states at the Fermi level are averaged over about 0.1 eV.", "The crystal's structure is within 0.1 Å of space group C2/m.", "Our list of phases has no other structure of this formula, so none was compared.", "Without a U, r²SCAN+rVV10 can turn an insulating oxide or halide with moments into a metal.", "r²SCAN+rVV10 can give a metal moments that are too large, or that the real one lacks, and can choose the wrong order."], "caution": "Some of these results are doubtful; see the notes after them.", "values": {"formation_energy_eV_per_atom": -1.173, "energy_above_hull_meV_per_atom": 193, "cohesive_energy_eV_per_atom": 3.74, "band_gap_eV": 0.0, "states_at_fermi_level_per_eV_per_atom": 0.16, "unenhanced_sommerfeld_coefficient_mJ_per_K2_per_mol_of_atoms": 0.37, "density_g_per_cm3": 3.64, "volume_Å3_per_atom": 14.65, "magnetic_order": "antiferromagnetic", "kind_of_order_is_decided_in_this_method": true, "net_moment_μB_per_formula_unit": 0.0, "dimensions_of_bonding": 2, "is_polar": false, "nearest_neighbours_Å": {"S–S": 1.91, "Ni–F": 1.95}, "neighbours": {"Ni": "4 F at 1.95 Å and 2 S at 2.33 Å [NiF₄S₂ octahedron, angles 80 to 100°]", "S": "1 S at 1.91 Å and 1 Ni at 2.33 Å (S–S–Ni 104°)", "F": "2 Ni at 1.95 Å (100° apart)"}, "shortest_distances_of_other_pairs_Å": {"Ni–Ni": 2.99}, "lowest_mixture_of_other_formulas": [{"formula": "NiF2", "space_group": "P4_2/mnm", "share_of_atoms": 0.6, "formation_energy_eV_per_atom": -2.276, "structure_is_from": "the Materials Project"}, {"formula": "S", "share_of_atoms": 0.4}], "energy_above_that_mixture_meV_per_atom": 193}, "structure": {"cell": {"a": 2.992, "b": 4.761, "c": 5.444, "alpha": 96.33, "beta": 90.07, "gamma": 108.02}, "sites": [["Ni", "1a", 0, 0, 0], ["S", "2i", 0.0874, 0.1768, 0.6139], ["F", "2i", 0.3702, 0.7368, 0.8994]], "relaxed_in": "r²SCAN+rVV10", "before_relaxation": {"source": "a calculated one from the Alexandria database", "space_group": "C2/m", "cell": {"a": 6.771, "b": 3.045, "c": 8.503, "beta": 93.81}, "sites": [["Ni", "2a", 0, 0, 0], ["S", "4i", 0.3898, 0, 0.4257], ["F", "4i", 0.3497, 0, 0.8982]]}}, "notes_on_the_results": {"notes": ["DFT reaches this structure both by itself and after a learned potential has taken the relaxation's first steps. Its relaxation looked for no distortion of lower symmetry, except any that an order of spins or orbitals brings. A separate calculation of its harmonic phonons, in the same method, gave an imaginary mode. That may mean that the crystal would distort at 0 K, but in a metal or a magnet it can also be only an error of that calculation. These values are for the structure as given.", "The crystal's relaxation began in space group C2/m with 5 atoms in the primitive cell, and didn't keep that symmetry.", "Through its 2 S and 4 F, Ni shares edges with 2 Ni.", "The strongest bonds, judged by their lengths, form layers, and the shortest contact between those is S–F at 2.82 Å.", "The formation energy is relative to ferromagnetic fcc Ni, orthorhombic S₈ and F₂ molecules.", "Its electrons could fill whole bands, but these overlap the next by at least 0.94 eV."]}, "run_times": {"relaxation_and_ground_state": ["The learned potential PET-OMat, first guess at the structure, which DFT may not use (5 atoms): 11 s on 4 vCPUs (AMD EPYC).", "r²SCAN+rVV10 single point, 8 runs (5 atoms): from 10 s (432 k-points, light settings) to 18 s (400 k-points, spin-polarised, light settings) on 4 vCPUs (AMD EPYC), summing to 1.9 min.", "r²SCAN+rVV10 single point, 20 runs (spin-polarised): from 7 s (10 atoms, 192 k-points, light settings) to 28 s (20 atoms, 144 k-points, light settings) on 16 vCPUs (AMD EPYC), summing to 4.5 min.", "r²SCAN+rVV10 relaxation, 18 runs (spin-polarised): from 10 s (5 atoms, 192 k-points, 4 steps) to 5.6 min (20 atoms, 384 k-points, 25 steps) on 16 vCPUs (AMD EPYC), summing to 15 min.", "r²SCAN+rVV10 single point with band energies (10 atoms, 630 k-points, bands at 805 k-points, spin-polarised): 37 s on 16 vCPUs (AMD EPYC).", "Together these used 5.6 vCPU-hours."]}}